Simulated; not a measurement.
{"formula": "CaSi", "space_group": "Cmcm", "property": "Raman spectrum", "method": {"name": "harmonic modes at Γ, from force constants by perturbation theory in r²SCAN", "program": "The DFT code, with our own scripts for the modes and their symmetries", "known_error": "In our tests on 8 metals, half of 23 measured Raman lines were met within 2.1%, but three were 13 to 15% off."}, "notes": ["Only a few kinds of bond are examined in naming a mode's motion, so it may also stretch others.", "The lines' areas aren't calculated.", "The k-points can move a metal's low modes far: in our tests a denser mesh raised one by half in one metal, and made a large imaginary one real in another."], "caution": "Some of these results are doubtful; see the notes after them.", "values": {"lines_allowed_by_symmetry": 6, "strongest_line_cm-1": null, "strongest_line_percent_of_area": null, "strongest_line_efficiency_1e-9_per_cm_per_sr": null, "total_efficiency_1e-9_per_cm_per_sr": null, "lines": [{"frequency_cm-1": 147, "symmetry": "B1g", "kinetic_energy_and_motion": "Si 50%, Ca 50%"}, {"frequency_cm-1": 173, "symmetry": "B3g", "kinetic_energy_and_motion": "Ca 98%"}, {"frequency_cm-1": 197, "symmetry": "Ag", "kinetic_energy_and_motion": "Ca 99%"}, {"frequency_cm-1": 228, "symmetry": "B1g", "kinetic_energy_and_motion": "Ca 50%, Si 50%"}, {"frequency_cm-1": 362, "symmetry": "Ag", "kinetic_energy_and_motion": "Si 99%; stretches Si–Si"}, {"frequency_cm-1": 380, "symmetry": "B3g", "kinetic_energy_and_motion": "Si 98%; stretches Si–Si"}], "optical_modes_by_where_symmetry_allows_them": {"Raman": "2Ag + 2B1g + 2B3g", "infrared": "B1u + B2u + B3u"}}, "structure": {"cell": {"a": 4.546, "b": 10.69, "c": 3.902}, "sites": [["Ca", "4c", 0, 0.1383, 0.25], ["Si", "4c", 0, 0.4313, 0.25]], "relaxed_in": "r²SCAN", "starting_structure": "a measured one from the Crystallography Open Database"}, "ground_state": {"method": "r²SCAN", "program": "dft", "energy_above_hull_meV_per_atom": 0, "magnetic_order": "none"}, "notes_on_the_results": {"notes": ["In r²SCAN the crystal has no gap, so any laser would be in resonance.", "A separate calculation of its harmonic spectrum, by frozen waves, found no imaginary mode at its own wavevectors."]}, "run_times": {"this_property": ["r²SCAN DFPT Γ-point phonons with their ground state (4 atoms, 2,160 k-points): 2.3 min on 16 vCPUs (AMD EPYC)."]}}